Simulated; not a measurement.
{"formula": "EuCdBi2", "space_group": "I4/mmm", "property": "orbital make-up of the electronic states", "method": {"name": "r²SCAN+rVV10, with Löwdin's projections of the states", "program": "our DFT code", "known_error": "In our tests on 61 crystals, our DFT code and VASP agreed within 0.05 eV on a centre and 1 point on a share nine times in ten, but another choice of orbitals often changes a share by 10 to 60% of itself, and typically moves a centre by 0.1 eV, or by 0.3 for an early metal's d and 0.7 for a metal's p."}, "notes": ["Our DFT code projects the states on free atoms' orbitals, made orthogonal by Löwdin's method, and our own script averages over energy, so counts and shares are approximate.", "A shell's centre is the mean energy of the middle 80% of its filled states, over all its element's atoms, and its marks are the means around their 10% and 90% points. Its count includes its share of the bonds, so a formally empty shell has one too.", "In our tests against measurement (in arXiv:1505.05245 and arXiv:2007.11150), r²SCAN put the d states of Zn and Cd 1.6 to 3.2 eV too high.", "Energies are from the Fermi level, and states are counted down to −12 eV, or −17 for Eu 5d, Cd 4d, Bi 6s and Bi 6p. A shell may have gaps between its marks, so its centre is a mean and needn't be a level. Weight in a distant band can pull a mark far out, and the centre too.", "Densities of states are of both spins, and are converged to about 5%, except beside narrow peaks and in dips. Those at the Fermi level are averaged over about 0.1 eV, so beside a steep edge they take in its tail.", "The rest of the states lies in shells that aren't named, such as most elements' outer s, or in no orbital, as between the atoms. Most metals' empty p shells aren't projected on, so their neighbours' counts and shares take in part of that weight.", "The d shell of Eu is wide enough to take in part of the neighbours' states, so its weight in the filled states and at the Fermi level can be too high.", "These states are calculated without spin–orbit coupling, which would split Bi 6p and Eu 4f.", "The remaining notes are on the crystal's structure and ground state.", "r²SCAN can make the volume of a compound of divalent Eu 5% too small."], "caution": "The crystal's structure or ground state is in some doubt; see the notes after the results.", "values": {"filled_shells": {"Eu 5d": {"electrons_per_atom": 1.8, "centre_eV": null, "lower_mark_eV": null, "upper_mark_eV": -0.7}, "Eu 4f": {"electrons_per_atom": 6.9, "centre_eV": -0.35, "lower_mark_eV": -0.5, "upper_mark_eV": -0.3}, "Cd 4d": {"electrons_per_atom": 10.0, "centre_eV": -9.52, "lower_mark_eV": -9.8, "upper_mark_eV": -9.3}, "Bi 6s": {"electrons_per_atom": 1.7, "centre_eV": -11.01, "lower_mark_eV": -12.0, "upper_mark_eV": -7.3}, "Bi 6p": {"electrons_per_atom": 3.6, "centre_eV": -2.54, "lower_mark_eV": -5.2, "upper_mark_eV": -0.9}}, "states_at_the_fermi_level_per_eV_per_atom": 0.42, "mean_states_per_eV_per_atom_in_ranges_from_the_fermi_level": {"−1.5 to 0 eV": 1.55, "−0.3 to 0 eV": 1.32, "0 to 0.3 eV": 0.22, "0 to 1.5 eV": 0.37}, "shares_at_the_fermi_level_percent": {"Eu 4f": 51, "Bi 6p": 34, "Eu 5d": 9, "Bi 6s": 2, "the rest": 3}, "states_at_the_fermi_level_per_eV_per_atom_of_its_element": {"Eu 5d": 0.16, "Eu 4f": 0.85, "Cd 4d": 0.005, "Bi 6s": 0.017, "Bi 6p": 0.28}}, "structure": {"cell": {"a": 4.61, "c": 21.955}, "sites": [["Eu", "4e", 0, 0, 0.1155], ["Cd", "4d", 0, 0.5, 0.25], ["Bi", "4c", 0, 0.5, 0], ["Bi", "4e", 0, 0, 0.3417]], "relaxed_in": "r²SCAN+rVV10", "starting_structure": "a calculated one, made by putting other elements into a structure from the Materials Project or the Crystallography Open Database and relaxing it with the learned potential PET-OMat"}, "ground_state": {"method": "r²SCAN+rVV10", "program": "our DFT code", "energy_above_hull_meV_per_atom": 0, "magnetic_order": "antiferromagnetic"}, "notes_on_the_results": {"notes": ["Part of Eu 5d lies far down, among the s bands, which pull its lower mark down to −11.0 eV, and can pull its centre too, which comes out at −3.38 eV, so neither is given as a value.", "Within 1.5 eV of the Fermi level the density of states, per eV and atom and averaged over about 0.1 eV, is highest (7.28) at −0.35 eV. It stays above half of that from −0.47 to −0.23 eV. Within 1.5 eV of the Fermi level it is lowest (0.17) at +0.45 eV.", "The remaining notes are on the crystal's structure and ground state.", "r²SCAN puts europium's filled 4f states too high, which often closes a gap. In that functional the crystal's electrons nearly fill whole bands, so the real one may well be a semiconductor.", "r²SCAN+rVV10 can choose the wrong magnetic order in a metal."]}, "run_times": {"this_property": ["Our DFT code, r²SCAN+rVV10 single point with density of states (16 atoms, 192 k-points, 588-point k-mesh for the density of states, spin-polarised): 76 s on 16 vCPUs (Intel Xeon)."]}}